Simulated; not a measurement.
{"formula": "Gd3AlO6", "space_group": "Cmc2_1", "property": "refractive index and optical absorption", "method": {"name": "r²SCAN by independent particles, moved to HSE06's gap, without excitons, local fields, phonons or spin–orbit coupling", "program": "dft", "known_error": "We have no test on magnets, and in our tests on 54 other crystals with direct gaps over 1.2 eV, it missed the refractive index measured below the gap by 3% on average."}, "notes": ["In a magnet one shift for all transitions is crude, and those within an ion's own shell, which colour many such crystals, are missing. r²SCAN misplaces the f levels of Gd, so the transitions from or to them are unreliable.", "Coordinates of k are in the reciprocal axes of the conventional cell.", "The remaining notes are on the crystal's structure and ground state.", "The gap in r²SCAN is typically 20 to 30% too narrow, by our tests.", "r²SCAN can choose the wrong magnetic order, or give one to a crystal that really has none."], "caution": "The crystal's structure or ground state is in some doubt; see the notes after the results.", "values": {"refractive_index_at_long_wavelengths": 1.92, "electronic_permittivity": 3.67, "refractive_index_at_589_nm": 1.94, "refractive_index_at_589_nm_by_polarisation": {"along a": 1.95, "along b": 1.93, "along c": 1.95}, "birefringence_at_long_wavelengths": 0.015, "birefringence_at_589_nm": 0.016, "abbe_number": 49, "onset_of_direct_absorption_at_1_per_μm_eV": 6.06, "onset_above_band_gap_eV": 0.24, "onset_of_direct_absorption_at_10_per_μm_eV": 6.39, "direct_absorption_at_589_nm_per_μm": 0, "efficiency_of_an_ideal_solar_cell_0.5_μm_thick_by_direct_absorption_percent": 0.0}, "structure": {"cell": {"a": 8.952, "b": 11.218, "c": 5.43}, "sites": [["Gd", "4a", 0, 0.1042, 0], ["Gd", "8b", 0.1923, 0.3938, 0.0431], ["Al", "4a", 0, 0.3062, 0.58], ["O", "4a", 0, 0.2861, 0.2573], ["O", "4a", 0, 0.454, 0.7], ["O", "8b", 0.1518, 0.2394, 0.7399], ["O", "8b", 0.16, 0.0142, 0.2737]], "relaxed_in": "r²SCAN", "starting_structure": "a calculated one from the Open Quantum Materials Database"}, "ground_state": {"method": "r²SCAN", "program": "dft", "energy_above_hull_meV_per_atom": 12, "magnetic_order": "antiferromagnetic", "kind_of_order_is_decided_in_this_method": false}, "notes_on_the_results": {"notes": ["Every transition is moved up by 1.36 eV, which makes the least direct gap 5.99 eV, as in HSE06. The band gap in HSE06 is 5.82 eV, and without phonons nothing is absorbed between the two.", "The transition across r²SCAN's least direct gap, at the zone-boundary point k = (0, 1, 0), is forbidden or nearly so: its Kane energy 2|p|²/m is under 0.01 eV. The first transition at that point whose mean Kane energy is 1 eV or more lies 2.52 eV higher.", "Some polarisation reaches 1 per μm at 6.03 eV, and at 6.29 eV all of them do, a spread of 0.26 eV. By axis, it is first reached at 6.03 eV along a, 6.29 eV along b and 6.13 eV along c.", "Up to 13 eV, the mean ε₂, smoothed, has a peak of 5.5 at 11.1 eV.", "The onsets share the error of HSE06's gap. In our tests on crystals other than halides to which it gave 4 to 6 eV, HSE06 missed 14 measured band gaps by 0.4 eV on average, nearly always too narrow, and 28 edges of absorption by as much, either way.", "The remaining notes are on the crystal's structure and ground state.", "The magnetic order is undecided, since the lowest states are too close to rank with confidence.", "The gap depends on the order: in r²SCAN and on the same k-points, another state, with a net moment of 7.0 μB per formula unit, has a gap that is 0.08 eV narrower."]}, "run_times": {"this_property": ["HSE06 single point with band energies (20 atoms, 36 k-points, bands at 2 k-points, spin-polarised): 2.7 min on 16 vCPUs (AMD EPYC).", "r²SCAN single point with independent-particle optics, 2 runs (20 atoms, 180 k-points, spin-polarised): 88 s (1 k-point for the optics, 110 empty bands) and 23 min (132 empty bands) on 16 vCPUs (AMD EPYC).", "Together these used 7.2 vCPU-hours."]}}